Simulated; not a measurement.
{"formula": "CdZn4O5", "space_group": "I-4m2", "property": "surface energy and band edges", "of": {"face": "(1 0 0)", "termination": "CdZn4O5, with CdZn4O5 at 1.64 Å beneath it as cut"}, "method": {"name": "r²SCAN on a slab, with HSE06 for the band edges that are marked so", "program": "dft", "known_error": "In our tests on ten faces, ionisation energies were on average 0.4 eV off in HSE06 and 0.8 in r²SCAN, and up to 1.1 and 1.7 too low (MgO), and seven faces' affinities 0.3 and 0.4 eV off on average, and up to 0.9 and 1.2; the surface energy is untested."}, "notes": ["The band edges are the crystal's own, and leave out the face's states in the gap.", "The cut breaks 10.4 Zn–O (1.97 to 1.98 Å) and 2.6 Cd–O (2.18 Å) bonds per nm², for the two new faces together.", "The slab is bare and stoichiometric. A learned potential (PET-OMat) chose its cut and starting positions, from which r²SCAN relaxed it, with its middle held. A reconstruction may have been missed.", "The remaining notes are on the crystal's structure and ground state.", "The gap of an oxide of Zn, Cd, In or tetravalent Sn in r²SCAN is often half the real one."], "values": {"surface_energy_J_per_m2": 1.07, "ionisation_energy_eV": 5.96, "electron_affinity_eV": 5.24, "ionisation_energy_hse06_eV": 6.73, "electron_affinity_hse06_eV": 4.84, "gap_at_face_eV": 0.61, "filled_surface_states_above_valence_top_eV": 0.12, "tensile_surface_stress_averaged_over_directions_N_per_m": -0.6, "outer_atoms_move_out_from_slab_middle_A": {"O": {"least": -0.08, "greatest": 0.13}, "Zn": {"least": -0.33, "greatest": -0.2}, "Cd": -0.06}}, "structure": {"cell": {"a": 3.276, "c": 23.46}, "sites": [["Cd", "2a", 0, 0, 0], ["Zn", "4e", 0, 0, 0.2028], ["Zn", "4e", 0, 0, 0.3914], ["O", "2c", 0, 0.5, 0.25], ["O", "4f", 0, 0.5, 0.0615], ["O", "4f", 0, 0.5, 0.6557]], "relaxed_in": "r²SCAN", "starting_structure": "a calculated one, made by putting other elements into a structure from the Materials Project or the Crystallography Open Database and relaxing it with the learned potential PET-OMat", "slab": {"atoms": 110, "thickness_A": 18.0, "surface_cell": {"a": 3.28, "b": 23.46, "gamma": 90.0}}}, "ground_state": {"method": "r²SCAN", "program": "dft", "energy_above_hull_meV_per_atom": 38, "magnetic_order": "none"}, "run_times": {"this_property": ["The learned potential PET-OMat, first guess at the structure, which DFT may not use (10 atoms): 8 s on 4 vCPUs (AMD EPYC).", "The learned potential PET-OMat, screening and relaxations of candidate slabs, 4 runs (at most 128 atoms): from 80 s (1 face) to 5.9 min (14 faces) on 16 vCPUs (Intel Xeon), summing to 11 min.", "r²SCAN relaxation in a fixed cell, 4 runs (cell with vacuum): from 42 s (70 atoms, 7 k-points, 4 steps) to 2.8 min (110 atoms, 10 k-points, 5 steps) on 16 vCPUs (AMD EPYC), summing to 6.6 min.", "r²SCAN single point, 17 runs: from 15 s (10 atoms, 378 k-points) to 3.9 min (60 atoms, 85 k-points, cell with vacuum) on 16 vCPUs (AMD EPYC), summing to 28 min.", "r²SCAN single point, 3 runs (10 atoms): from 25 s (294 k-points) to 45 s (324 k-points) on 4 vCPUs (AMD EPYC), summing to 1.8 min.", "r²SCAN single point with band energies, 2 runs (110 atoms, cell with vacuum): 4.3 min (14 k-points, bands at 18 k-points) and 4.4 min (18 k-points, bands at 16 k-points) on 16 vCPUs (AMD EPYC).", "r²SCAN single point with band energies, 2 runs (10 atoms, bands at 1 k-point): 11 s (144 k-points) and 11 s (243 k-points) on 4 vCPUs (AMD EPYC).", "HSE06 single point (10 atoms, 144 k-points): 14 s on 16 vCPUs (AMD EPYC).", "HSE06 single point, 2 runs (70 atoms, cell with vacuum): 70 min (5 k-points) and 1.8 h (4 k-points) on 16 vCPUs (AMD EPYC).", "Together these used 62 vCPU-hours.", "These runs were for 6 cuts of its faces together."]}}